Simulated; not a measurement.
{"material": "Pt₂Sn₃ on SiGe(110)", "family": "metallic compounds on silicon and germanium", "design": {"semiconductor": "SiGe", "face": "(110)", "contact": "Pt2Sn3"}, "name": "Pt₂Sn₃ on SiGe(110)", "semiconductor": "SiGe", "semiconductor_face": "(110)", "contact": "Pt2Sn3", "contact_structure": "relaxed from COD 1522860", "contact_space_group": "P6_3/mmc", "spin": "none, so any magnetic order is left out", "terminating_element": null, "segregated_element": null, "method": "Periodic cells of alternating semiconductor and contact, each with two interfaces and its own orientation of the contact, which takes the strain. The learned potential PET-MAD chose each cell's endings and arrangement. Our DFT code then relaxed all but the semiconductor's middle in r²SCAN (PAW, 480 eV). A barrier joins r²SCAN's Fermi level to the bulk's HSE06 band edges through the electrostatic potential in that middle, with spin–orbit coupling in the valence edge. It and the interface energy are means of the cell's two interfaces. The interface energy is against the bulk semiconductor and the strained contact, whose strain energy is the learned potential's, at the chemical potentials given, which are in the middle of any range that is left free, and against the pure element for any added atoms. That with no reservoir has each cell at the potentials that favour it least, of those that the two crystals allow. A relaxation has settled once its forces are under 0.12 eV/Å and the next step promises under 0.03 eV, or once they are under 0.35 eV/Å and two steps have gained under 0.03 eV.", "check_against_measurements": {"summary": "This method failed its comparison with measurements on such contacts. Against published barriers of 12 compound contacts on Si and Ge, half of them sputtered nitrides and most with one reading, it was 0.30 eV off (root mean square). The difference between two contacts was 0.36 eV off, which is worse than the 0.26 eV of predicting none, and had the right sign in only 7 of 18 pairs that differ by 0.2 eV or more. Three of the nitrides, including the worst miss, had an amorphous layer at the interface, which the calculation lacks, but it fails without them too. SiGe and interface energies are unchecked. So these values are this method's, and aren't known to be a real contact's.", "properties": {}}, "notes": ["with one cell, the barrier is that of the arrangement found, and another search could give a different one", "every interface is clean and at 0 K; the search lets the outer 3 to 4 Å of each crystal mix, which for a reactive metal can take up most or all of the contact, as that may be only 11 Å thick", "the search is short and can miss the lowest arrangement, and the barriers have no image lowering or band bending", "the k-mesh is shifted to leave out the zone's centre, so states at a band's very edge aren't sampled; a negative barrier means that the Fermi level lies in the band, and its size is rough", "VASP supplied the band edges' small steps from the k-mesh to the true extrema, and the spin–orbit shift", "SiGe is an ordered crystal, which stands for the alloy with equal parts"], "electron_barrier_eV": 0.85, "hole_barrier_eV": 0.18, "hse06_band_gap_eV": 1.03, "interface_energy_J_per_m2": 0.6, "interface_energy_with_no_reservoir_J_per_m2": 1.13, "values_are": "means over the cells", "cells_without_a_result": 0, "barrier_standard_error_eV": 0.14, "barrier_standard_error_is": "from the 0.14 eV by which such a contact's cells usually scatter", "chemical_potentials_against_the_elements_eV": {"Si": 0.01, "Ge": 0.01, "Pt": -0.74, "Sn": -0.49}, "cells": [{"contact_face": "(0001)", "contact_strains_percent": [3.6, 1.5], "area_angstrom2": 87.0, "formula": "Ge53Pt31Si53Sn35", "electron_barrier_eV": 0.85, "hole_barrier_eV": 0.18, "interface_energy_J_per_m2": 0.6, "k_mesh": [4, 2, 1], "largest_force_eV_per_angstrom": 0.064, "relaxation_settled": true, "thickest_mixed_layer_angstrom": 0.6, "contact_atoms": 66, "contact_atoms_over_3.6_angstrom_from_the_semiconductors": 43, "structure_from_the_learned_potential": {"lattice_angstrom": [[-7.841, 0.0, 0.0], [-3.921, -11.089, 0.0], [-0.128, -1.409, 42.216]], "species": ["Pt", "Pt", "Pt", "Pt", "Pt", "Sn", "Sn", "Sn", "Sn", "Sn", "Si", "Pt", "Pt", "Pt", "Pt", "Pt", "Pt", "Si", "Si", "Si", "Si", "Ge", "Ge", "Ge", "Ge", "Ge", "Ge", "Ge", "Ge", "Si", "Si", "Si", "Si", "Si", "Si", "Si", "Si", "Ge", "Ge", "Ge", "Ge", "Si", "Si", "Si", "Si", "Ge", "Ge", "Ge", "Ge", "Si", "Si", "Si", "Si", "Ge", "Ge", "Ge", "Ge", "Si", "Si", "Si", "Si", "Ge", "Ge", "Ge", "Ge", "Si", "Si", "Si", "Si", "Ge", "Ge", "Ge", "Ge", "Si", "Si", "Si", "Si", "Ge", "Ge", "Ge", "Ge", "Si", "Si", "Si", "Si", "Ge", "Ge", "Ge", "Ge", "Si", "Si", "Si", "Si", "Ge", "Ge", "Ge", "Ge", "Ge", "Ge", "Ge", "Si", "Si", "Ge", "Si", "Si", "Si", "Si", "Si", "Ge", "Ge", "Ge", "Si", "Ge", "Ge", "Ge", "Ge", "Si", "Si", "Si", "Si", "Ge", "Pt", "Pt", "Pt", "Pt", "Pt", "Ge", "Sn", "Sn", "Sn", "Sn", "Sn", "Pt", "Pt", "Pt", "Pt", "Pt", "Sn", "Sn", "Sn", "Sn", "Sn", "Sn", "Sn", "Sn", "Sn", "Sn", "Pt", "Pt", "Pt", "Pt", "Pt", "Sn", "Sn", "Sn", "Sn", "Sn", "Pt", "Pt", "Pt", "Pt", "Pt", "Sn", "Sn", "Sn", "Sn", "Sn", "Sn", "Sn", "Sn", "Sn", "Sn"], "cartesian_positions_angstrom": [[-4.246, -10.332, -16.198], [-8.156, -3.734, -16.173], [-8.123, -8.248, -16.147], [-4.281, -1.533, -15.986], [-4.226, -5.949, -15.891], [-5.651, -3.705, -15.139], [-1.552, -1.555, -14.815], [-5.531, -8.309, -14.782], [-9.477, -10.329, -14.797], [-9.081, -6.049, -14.794], [-3.415, -5.113, -13.612], [-4.121, -10.354, -13.359], [-7.706, -4.13, -13.304], [-5.607, -6.059, -13.267], [-8.072, -8.302, -13.25], [-3.604, -2.767, -13.209], [-6.001, -1.36, -13.047], [-6.265, -9.718, -12.331], [-10.263, -8.826, -12.223], [-5.705, -3.565, -12.124], [-1.587, -3.087, -12.027], [-3.818, -0.599, -12.032], [-7.638, -6.297, -11.942], [-3.685, -6.777, -11.847], [-8.045, -1.102, -11.728], [-9.903, -9.662, -9.908], [-5.946, -9.696, -9.859], [-1.887, -4.101, -9.829], [-5.766, -4.19, -9.79], [-3.798, -5.56, -9.782], [-4.015, 0.057, -9.737], [-7.783, -5.483, -9.706], [-0.055, 0.031, -9.654], [-9.804, -8.328, -7.907], [-5.866, -8.29, -7.915], [-5.866, -2.774, -7.858], [-1.97, -2.755, -7.854], [-3.937, -1.379, -7.829], [-3.888, -6.926, -7.831], [-7.839, -6.95, -7.834], [-7.839, -1.408, -7.78], [-7.852, -5.546, -5.882], [-3.923, -5.545, -5.875], [-3.91, 0.015, -5.877], [0.009, 0.013, -5.861], [-9.788, -9.692, -5.905], [-5.868, -9.68, -5.92], [-5.883, -4.165, -5.89], [-1.969, -4.153, -5.891], [-5.881, -2.772, -3.921], [-1.96, -2.772, -3.921], [-5.881, -8.317, -3.921], [-9.802, -8.317, -3.921], [-7.841, -6.931, -3.921], [-3.921, -6.931, -3.921], [-3.921, -1.386, -3.921], [-7.841, -1.386, -3.921], [-3.921, 0.0, -1.96], [0.0, 0.0, -1.96], [-3.921, -5.545, -1.96], [-7.841, -5.545, -1.96], [-5.881, -4.158, -1.96], [-1.96, -4.158, -1.96], [-5.881, -9.703, -1.96], [-9.802, -9.703, -1.96], [-5.881, -8.317, 0.0], [-9.802, -8.317, 0.0], [-1.96, -2.772, 0.0], [-5.881, -2.772, 0.0], [-3.921, -1.386, 0.0], [-7.841, -1.386, 0.0], [-3.921, -6.931, 0.0], [-7.841, -6.931, 0.0], [-3.921, -5.545, 1.96], [-7.841, -5.545, 1.96], [0.0, 0.0, 1.96], [-3.921, 0.0, 1.96], [-5.881, -9.703, 1.96], [-9.802, -9.703, 1.96], [-1.96, -4.158, 1.96], [-5.881, -4.158, 1.96], [-1.96, -2.772, 3.921], [-5.881, -2.772, 3.921], [-9.802, -8.317, 3.921], [-5.881, -8.317, 3.921], [-3.921, -6.931, 3.921], [-7.841, -6.931, 3.921], [-7.841, -1.386, 3.921], [-3.921, -1.386, 3.921], [-0.003, 0.009, 5.857], [-3.927, 0.008, 5.875], [-7.84, -5.544, 5.863], [-3.924, -5.56, 5.929], [-1.96, -4.16, 5.895], [-5.878, -4.158, 5.9], [-9.815, -9.695, 5.888], [-5.875, -9.694, 5.898], [-7.848, -6.991, 7.764], [-3.93, -1.418, 7.805], [-7.831, -1.353, 7.814], [-1.942, -2.746, 7.85], [-9.825, -8.323, 7.868], [-3.927, -6.918, 7.948], [-5.906, -2.781, 7.885], [-5.87, -8.338, 7.898], [-7.886, -5.618, 9.676], [-3.928, 0.012, 9.701], [-7.815, 0.041, 9.758], [-1.937, -4.133, 9.789], [-5.975, -4.202, 9.824], [-9.767, -9.659, 9.852], [-3.931, -5.455, 9.906], [-5.885, -9.689, 9.894], [-7.672, -1.382, 11.66], [-7.784, -6.799, 11.766], [-3.95, -0.98, 11.87], [-6.029, -8.537, 12.066], [-9.434, -8.636, 12.069], [-6.423, -3.437, 12.097], [-1.872, -3.528, 12.164], [-3.634, -5.76, 12.35], [-1.861, -1.234, 13.077], [-4.25, -3.172, 13.065], [-3.76, -8.188, 13.11], [-7.731, -9.984, 13.198], [-8.016, -4.841, 13.276], [-11.483, -10.767, 13.435], [-5.308, -0.744, 14.671], [-5.645, -5.134, 14.686], [-9.543, -7.396, 14.825], [-5.748, -9.465, 14.919], [-1.756, -3.043, 15.037], [-0.475, -0.659, 15.818], [-4.406, -7.353, 15.977], [-4.352, -2.963, 16.038], [-8.274, -9.549, 16.089], [-8.346, -5.184, 16.082], [-3.021, -0.708, 16.964], [-10.868, -9.594, 16.891], [-6.961, -7.312, 16.991], [-3.111, -5.209, 16.972], [-6.946, -2.896, 16.872], [-0.437, -0.711, 18.745], [-8.285, -9.576, 18.832], [-4.384, -7.414, 18.82], [-8.322, -5.116, 18.823], [-4.371, -2.926, 18.823], [-3.008, -0.709, 19.694], [-10.878, -9.62, 19.669], [-6.982, -7.338, 19.705], [-3.077, -5.172, 19.701], [-6.977, -2.908, 19.646], [-1.74, -2.947, 21.078], [-5.661, -0.719, 21.065], [-5.659, -9.602, 21.074], [-9.574, -7.37, 21.07], [-5.669, -5.143, 21.058], [-3.084, -0.783, 22.465], [-10.885, -9.553, 22.453], [-6.938, -7.416, 22.46], [-3.031, -5.154, 22.481], [-6.96, -2.935, 22.428], [-0.465, -0.681, 23.283], [-8.295, -9.634, 23.313], [-4.35, -7.352, 23.357], [-8.267, -5.172, 23.31], [-4.389, -2.983, 23.38], [-3.054, -0.793, 25.209], [-10.872, -9.522, 25.219], [-6.909, -7.44, 25.167], [-3.016, -5.173, 25.254], [-6.993, -2.861, 25.161]]}, "structure_relaxed_in_r2scan": {"lattice_angstrom": [[-7.841, 0.0, 0.0], [-3.921, -11.089, 0.0], [-0.146, -1.472, 42.225]], "species": ["Pt", "Pt", "Pt", "Pt", "Pt", "Sn", "Sn", "Sn", "Sn", "Sn", "Si", "Pt", "Pt", "Pt", "Pt", "Pt", "Pt", "Si", "Si", "Si", "Si", "Ge", "Ge", "Ge", "Ge", "Ge", "Ge", "Ge", "Ge", "Si", "Si", "Si", "Si", "Si", "Si", "Si", "Si", "Ge", "Ge", "Ge", "Ge", "Si", "Si", "Si", "Si", "Ge", "Ge", "Ge", "Ge", "Si", "Si", "Si", "Si", "Ge", "Ge", "Ge", "Ge", "Si", "Si", "Si", "Si", "Ge", "Ge", "Ge", "Ge", "Si", "Si", "Si", "Si", "Ge", "Ge", "Ge", "Ge", "Si", "Si", "Si", "Si", "Ge", "Ge", "Ge", "Ge", "Si", "Si", "Si", "Si", "Ge", "Ge", "Ge", "Ge", "Si", "Si", "Si", "Si", "Ge", "Ge", "Ge", "Ge", "Ge", "Ge", "Ge", "Si", "Si", "Ge", "Si", "Si", "Si", "Si", "Si", "Ge", "Ge", "Ge", "Si", "Ge", "Ge", "Ge", "Ge", "Si", "Si", "Si", "Si", "Ge", "Pt", "Pt", "Pt", "Pt", "Pt", "Ge", "Sn", "Sn", "Sn", "Sn", "Sn", "Pt", "Pt", "Pt", "Pt", "Pt", "Sn", "Sn", "Sn", "Sn", "Sn", "Sn", "Sn", "Sn", "Sn", "Sn", "Pt", "Pt", "Pt", "Pt", "Pt", "Sn", "Sn", "Sn", "Sn", "Sn", "Pt", "Pt", "Pt", "Pt", "Pt", "Sn", "Sn", "Sn", "Sn", "Sn", "Sn", "Sn", "Sn", "Sn", "Sn"], "cartesian_positions_angstrom": [[-4.196, -10.273, -16.195], [-8.133, -3.652, -16.149], [-8.122, -8.204, -16.131], [-4.227, -1.487, -15.994], [-4.251, -5.896, -15.908], [-5.632, -3.628, -15.09], [-1.574, -1.485, -14.809], [-5.527, -8.299, -14.752], [-9.49, -10.308, -14.785], [-9.051, -5.995, -14.768], [-3.45, -5.096, -13.643], [-4.126, -10.324, -13.359], [-7.697, -4.117, -13.274], [-5.6, -6.081, -13.26], [-8.089, -8.326, -13.26], [-3.61, -2.758, -13.223], [-6.004, -1.347, -13.053], [-6.266, -9.715, -12.31], [-10.283, -8.816, -12.202], [-5.692, -3.562, -12.117], [-1.591, -3.08, -12.012], [-3.822, -0.595, -12.034], [-7.654, -6.304, -11.957], [-3.634, -6.735, -11.855], [-8.05, -1.089, -11.727], [-9.902, -9.653, -9.897], [-5.963, -9.694, -9.842], [-1.891, -4.099, -9.82], [-5.772, -4.197, -9.795], [-3.802, -5.566, -9.763], [-4.021, 0.032, -9.729], [-7.793, -5.499, -9.71], [-0.061, 0.037, -9.637], [-9.808, -8.321, -7.886], [-5.872, -8.289, -7.891], [-5.874, -2.78, -7.849], [-1.974, -2.756, -7.84], [-3.946, -1.392, -7.816], [-3.896, -6.93, -7.816], [-7.844, -6.95, -7.825], [-7.844, -1.413, -7.777], [-7.853, -5.545, -5.878], [-3.925, -5.544, -5.868], [-3.914, 0.011, -5.875], [0.01, 0.008, -5.859], [-9.792, -9.696, -5.902], [-5.87, -9.69, -5.914], [-5.888, -4.168, -5.887], [-1.972, -4.156, -5.886], [-5.881, -2.772, -3.921], [-1.96, -2.772, -3.921], [-5.881, -8.317, -3.921], [-9.802, -8.317, -3.921], [-7.841, -6.931, -3.921], [-3.921, -6.931, -3.921], [-3.921, -1.386, -3.921], [-7.841, -1.386, -3.921], [-3.921, 0.0, -1.96], [0.0, 0.0, -1.96], [-3.921, -5.545, -1.96], [-7.841, -5.545, -1.96], [-5.881, -4.158, -1.96], [-1.96, -4.158, -1.96], [-5.881, -9.703, -1.96], [-9.802, -9.703, -1.96], [-5.881, -8.317, 0.0], [-9.802, -8.317, 0.0], [-1.96, -2.772, 0.0], [-5.881, -2.772, 0.0], [-3.921, -1.386, 0.0], [-7.841, -1.386, 0.0], [-3.921, -6.931, 0.0], [-7.841, -6.931, 0.0], [-3.921, -5.545, 1.96], [-7.841, -5.545, 1.96], [0.0, 0.0, 1.96], [-3.921, 0.0, 1.96], [-5.881, -9.703, 1.96], [-9.802, -9.703, 1.96], [-1.96, -4.158, 1.96], [-5.881, -4.158, 1.96], [-1.96, -2.772, 3.921], [-5.881, -2.772, 3.921], [-9.802, -8.317, 3.921], [-5.881, -8.317, 3.921], [-3.921, -6.931, 3.921], [-7.841, -6.931, 3.921], [-7.841, -1.386, 3.921], [-3.921, -1.386, 3.921], [-0.009, 0.014, 5.847], [-3.932, 0.012, 5.872], [-7.843, -5.541, 5.86], [-3.929, -5.551, 5.92], [-1.964, -4.156, 5.899], [-5.884, -4.154, 5.894], [-9.82, -9.695, 5.885], [-5.883, -9.696, 5.89], [-7.858, -6.978, 7.762], [-3.933, -1.406, 7.803], [-7.836, -1.338, 7.8], [-1.941, -2.73, 7.848], [-9.832, -8.309, 7.85], [-3.947, -6.924, 7.919], [-5.911, -2.758, 7.858], [-5.889, -8.335, 7.878], [-7.885, -5.6, 9.669], [-3.94, 0.028, 9.696], [-7.819, 0.057, 9.74], [-1.958, -4.139, 9.782], [-5.98, -4.166, 9.8], [-9.775, -9.631, 9.848], [-3.955, -5.461, 9.858], [-5.89, -9.68, 9.884], [-7.664, -1.349, 11.652], [-7.758, -6.783, 11.759], [-3.954, -0.888, 11.901], [-6.033, -8.537, 12.046], [-9.455, -8.609, 12.064], [-6.424, -3.386, 12.059], [-1.979, -3.663, 12.182], [-3.66, -5.796, 12.289], [-1.876, -1.353, 13.033], [-4.33, -3.053, 13.147], [-3.786, -8.172, 13.119], [-7.776, -9.9, 13.237], [-7.983, -4.802, 13.279], [-11.532, -10.786, 13.462], [-5.309, -0.763, 14.668], [-5.586, -5.173, 14.665], [-9.556, -7.434, 14.827], [-5.718, -9.463, 14.898], [-1.688, -3.057, 15.036], [-0.436, -0.678, 15.848], [-4.378, -7.359, 16.014], [-4.265, -2.988, 16.068], [-8.246, -9.562, 16.104], [-8.286, -5.227, 16.054], [-2.998, -0.717, 16.972], [-10.849, -9.602, 16.914], [-6.927, -7.341, 17.005], [-3.048, -5.234, 16.983], [-6.882, -2.942, 16.87], [-0.41, -0.718, 18.719], [-8.266, -9.576, 18.843], [-4.355, -7.405, 18.816], [-8.272, -5.125, 18.813], [-4.327, -2.94, 18.829], [-2.97, -0.71, 19.7], [-10.878, -9.619, 19.679], [-6.94, -7.337, 19.719], [-3.036, -5.191, 19.718], [-6.944, -2.896, 19.646], [-1.717, -2.958, 21.051], [-5.648, -0.736, 21.08], [-5.637, -9.6, 21.065], [-9.563, -7.38, 21.108], [-5.639, -5.153, 21.072], [-3.103, -0.79, 22.467], [-10.895, -9.574, 22.464], [-6.977, -7.433, 22.477], [-3.039, -5.156, 22.519], [-6.979, -2.968, 22.437], [-0.476, -0.696, 23.294], [-8.307, -9.654, 23.343], [-4.374, -7.371, 23.381], [-8.277, -5.184, 23.341], [-4.393, -2.979, 23.39], [-3.041, -0.8, 25.221], [-10.876, -9.532, 25.217], [-6.94, -7.46, 25.179], [-3.023, -5.195, 25.267], [-6.984, -2.875, 25.156]]}}], "notes_on_the_results": {"notes": ["the search could add or remove atoms at the chemical potentials given, as if from a reservoir, and the interface energy includes what that gained; had the two crystals been their only source, with pure elements left over, the same cells would give 1.13 J/m², or less if those elements reacted in turn"]}, "run_times": ["structure search with the learned potential PET-MAD (172 atoms): 1,008 s on 16 vCPUs (AMD EPYC).", "r²SCAN relaxation in our DFT code (172 atoms): 306 s on 16 vCPUs (AMD EPYC).", "r²SCAN single point in our DFT code (172 atoms): 904 s on 16 vCPUs (AMD EPYC)."]}